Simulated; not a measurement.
{"formula": "KCaCl3", "space_group": "Cmcm", "property": "spin–orbit splittings at the band edges", "method": {"name": "r²SCAN with spin–orbit coupling", "program": "dft", "known_error": "In our tests on 11 semiconductors with no atom heavier than tellurium, r²SCAN's split-off energies were typically 5% under the measured ones (in Carrier and Wei, arXiv:cond-mat/0403409), while its gaps are usually too narrow, and its spin splittings have had only one test against measurement (Sakano et al., arXiv:1205.3005)."}, "notes": ["The bands, and so the gap, were made self-consistent with spin–orbit coupling, with no atom moved.", "The crystal has an inversion, which with time reversal keeps every level twofold, so no band's spins are split.", "Coordinates of k are in the reciprocal axes of the conventional cell.", "The remaining notes are on the crystal's structure and ground state.", "The gap of a halide in r²SCAN+rVV10 is typically 25 to 35% too narrow, by our tests."], "caution": "Some of these results are doubtful; see the notes after them.", "structure": {"cell": {"a": 4.028, "b": 13.212, "c": 10.106}, "sites": [["K", "4c", 0, 0.2529, 0.25], ["Ca", "4a", 0, 0, 0], ["Cl", "4c", 0, 0.9298, 0.25], ["Cl", "8f", 0, 0.3651, 0.5556]], "relaxed_in": "r²SCAN+rVV10", "starting_structure": "a calculated one from the Alexandria database"}, "values": {"r²SCAN_gap_without_the_coupling_eV": 5.9, "r²SCAN_gap_with_the_coupling_eV": 5.88, "valence_top_at": "Γ", "conduction_bottom_at": "zone-boundary point k = (0, 1, 0)", "valence_spin_splitting_meV": 0, "valence_spin_splitting_coefficient_α_eV_Å": 0, "conduction_spin_splitting_meV": 0, "conduction_spin_splitting_coefficient_α_eV_Å": 0}, "ground_state": {"method": "r²SCAN+rVV10", "program": "dft", "energy_above_hull_meV_per_atom": 0, "magnetic_order": "none"}, "notes_on_the_results": {"notes": ["Without the coupling, the valence edge at Γ has three levels within 102 meV. With it, the second pair of levels there lies 67 meV lower than the first, and the third 151 meV lower. The closest fit to one threefold level has a split-off energy of 96 meV. That doesn't count as a value, since without the coupling another level lies only 236 meV beyond them, and may be among those pairs.", "Without the coupling, the conduction edge isn't a threefold level that lies clear of the other bands, so it gets no split-off energy."]}, "run_times": {"this_property": ["r²SCAN single point, 2 runs (10 atoms): 7 s (48 k-points) and 11 s (162 k-points) on 4 vCPUs (Intel Xeon).", "r²SCAN single point with band energies, 2 runs (10 atoms, 48 k-points): 14 s (bands at 8 k-points) and 21 s (bands at 51 k-points) on 4 vCPUs (Intel Xeon).", "r²SCAN+SOC single point with band energies (10 atoms, 48 k-points, with a search for the band edges over many further k-points): 6 s on 16 vCPUs (Intel Xeon).", "Together these used 5.1 vCPU-minutes."]}}